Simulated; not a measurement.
{"formula": "C11H8Br3O7Re", "space_group": "P-1", "property": "orbital make-up of the electronic states", "method": {"name": "r²SCAN+rVV10, with Löwdin's projections of the states", "program": "our DFT code", "known_error": "In our tests on 61 crystals, our DFT code and VASP agreed within 0.05 eV on a centre and 1 point on a share nine times in ten, but another choice of orbitals often changes a share by 10 to 60% of itself, and typically moves a centre by 0.1 eV, or by 0.3 for an early metal's d and 0.7 for a metal's p."}, "notes": ["Our DFT code projects the states on free atoms' orbitals, made orthogonal by Löwdin's method, and our own script averages over energy, so counts and shares are approximate.", "A shell's centre is the mean energy of the middle 80% of its filled states, over all its element's atoms, and its marks are the means around their 10% and 90% points. Its count includes its share of the bonds, so a formally empty shell has one too.", "What a shell has below the lowest energy that is counted, as in the 2s bands of N, O and F, is left out, so its count can be short.", "Energies are from the valence-band top, and states are counted down to −12 eV. A shell may have gaps between its marks, so its centre is a mean and needn't be a level. Weight in a distant band can pull a mark far out, and the centre too.", "The shares of the highest filled and the lowest empty state are means over any states that are degenerate with them. Those within 0.3 eV can differ, since a flatter band nearby can outweigh that state.", "The rest of the states lies in shells that aren't named, such as most elements' outer s, or in no orbital, as between the atoms. Most metals' empty p shells aren't projected on, so their neighbours' counts and shares take in part of that weight.", "These states are calculated without spin–orbit coupling, which would split Br 4p and Re 5d.", "The remaining notes are on the crystal's structure and ground state.", "In a crystal of molecules, the gap in r²SCAN+rVV10 was typically 35 to 45% narrower than by G₀W₀ in our tests."], "structure": {"cell": {"a": 8.902, "b": 9.358, "c": 9.86, "alpha": 108.96, "beta": 95.07, "gamma": 101.62}, "sites": [["Re", "2i", 0.0426, 0.0096, 0.2564], ["H", "2i", 0.0951, 0.874, 0.9303], ["H", "2i", 0.2106, 0.9025, 0.8213], ["H", "2i", 0.2421, 0.6148, 0.6599], ["H", "2i", 0.2441, 0.6812, 0.1965], ["H", "2i", 0.2523, 0.6623, 0.5007], ["H", "2i", 0.3251, 0.9093, 0.6354], ["H", "2i", 0.4261, 0.6674, 0.6102], ["H", "2i", 0.4785, 0.6067, 0.8387], ["C", "2i", 0.0456, 0.1873, 0.4196], ["C", "2i", 0.116, 0.3095, 0.9435], ["C", "2i", 0.1507, 0.4469, 0.067], ["C", "2i", 0.1859, 0.9525, 0.3686], ["C", "2i", 0.2025, 0.2805, 0.8217], ["C", "2i", 0.2147, 0.1373, 0.2162], ["C", "2i", 0.2482, 0.5922, 0.0952], ["C", "2i", 0.3103, 0.6898, 0.6114], ["C", "2i", 0.3266, 0.3909, 0.8035], ["C", "2i", 0.3483, 0.6382, 0.0092], ["C", "2i", 0.3881, 0.5475, 0.882], ["O", "2i", 0.002, 0.195, 0.9339], ["O", "2i", 0.0434, 0.2978, 0.5158], ["O", "2i", 0.136, 0.9464, 0.8825], ["O", "2i", 0.1593, 0.1432, 0.7262], ["O", "2i", 0.2766, 0.9167, 0.4354], ["O", "2i", 0.3204, 0.217, 0.1947], ["O", "2i", 0.3211, 0.8485, 0.6984], ["Br", "2i", 0.0358, 0.439, 0.2188], ["Br", "2i", 0.4194, 0.3129, 0.6374], ["Br", "2i", 0.4489, 0.8534, 0.079]], "relaxed_in": "r²SCAN+rVV10", "starting_structure": "a measured one from the Crystallography Open Database"}, "values": {"filled_shells": {"Re 5d": {"electrons_per_atom": 5.6, "centre_eV": -2.58, "lower_mark_eV": -7.9, "upper_mark_eV": -0.4}, "H 1s": {"electrons_per_atom": 0.5, "centre_eV": -6.13, "lower_mark_eV": -9.2, "upper_mark_eV": -2.8}, "C 2p": {"electrons_per_atom": 2.4, "centre_eV": -5.77, "lower_mark_eV": -9.4, "upper_mark_eV": -2.0}, "O 2p": {"electrons_per_atom": 4.6, "centre_eV": -5.3, "lower_mark_eV": -8.7, "upper_mark_eV": -1.7}, "Br 4p": {"electrons_per_atom": 5.0, "centre_eV": -2.85, "lower_mark_eV": -6.0, "upper_mark_eV": -1.5}}, "shares_within_0.3_eV_of_the_valence_band_top_percent": {"O 2p": 34, "C 2p": 30, "Re 5d": 23, "Br 4p": 11, "the rest": 2}, "shares_within_0.3_eV_of_the_conduction_band_bottom_percent": {"C 2p": 79, "O 2p": 12, "Br 4p": 4, "the rest": 4}, "shares_of_the_highest_filled_state_percent": {"O 2p": 34, "C 2p": 29, "Re 5d": 22, "Br 4p": 12, "the rest": 2}, "shares_of_the_lowest_empty_state_percent": {"C 2p": 81, "O 2p": 13, "Br 4p": 3, "the rest": 4}}, "ground_state": {"method": "r²SCAN+rVV10", "program": "our DFT code", "energy_above_hull_meV_per_atom": 253, "magnetic_order": "none"}, "run_times": {"this_property": ["Our DFT code, r²SCAN+rVV10 single point with density of states (60 atoms, 3×3×3 k-mesh, 294-point k-mesh for the density of states): 2.5 min on 16 vCPUs (AMD EPYC)."]}}